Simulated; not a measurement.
{"formula": "Sr2Bi2O2Se3", "space_group": "C2/m", "property": "Seebeck coefficient against doping and temperature", "of": {"carriers": "holes"}, "method": {"name": "Boltzmann equation at a constant relaxation time, on r²SCAN's bands with spin–orbit coupling", "program": "The DFT code and BoltzTraP2 26.3.1", "known_error": "In our only tests with gaps over 1 eV in r²SCAN, on three oxides and TiCoSb, whose gaps reach 2.2 eV, it fell short of all 14 measured coefficients, typically by a third. Our checks add no k-points between the lines that a note describes, so a value can occasionally be off by several times what they show, above all where many bands cross near an edge, as in a supercell."}, "notes": ["Each mass is that of one parabolic band with as many holes and the same conductivity or Seebeck coefficient. Those are of the holes alone, and count the undoped crystal's own among them.", "The values without an axis are for grains of all orientations side by side. In so low a symmetry the axes are the conductivity's principal ones, which are found anew at each doping and temperature.", "While one sign of carrier conducts, the coefficient depends on how the relaxation time changes with energy, and not on its length. The second set of values has scattering in proportion to the density of states, which in doped crystals missed measurements by more, nearly always falling short, and sometimes had the wrong sign.", "Doping only moves the Fermi level in the static crystal's bands, which is crude at 10²¹ per cm³. Phonon drag and polarons are left out, and whether the crystal can be so doped or so heated isn't calculated.", "The remaining notes are on the crystal's structure and ground state.", "Without spin–orbit coupling, the gap in r²SCAN of a compound of Pb, Bi or Po can be far wider than the real one, as it is in PbTe and Bi₂Te₃.", "With spin–orbit coupling a gap in r²SCAN is usually too narrow, so it needn't be nearer the real one than the gap without."], "caution": "Some of these results are doubtful; see the notes after them.", "values": {"net_doping_per_cm3": [1e+18, 1e+19, 1e+20, 1e+21], "seebeck_coefficient_microvolt_per_K": {"300 K": [422, 235, 110, 36], "600 K": [555, 361, 191, 67], "900 K": [582, 432, 246, 92]}, "seebeck_coefficient_with_scattering_by_density_of_states_microvolt_per_K": {"300 K": [356, 167, 39, 8], "600 K": [456, 261, 98, 23], "900 K": [508, 329, 151, 41]}, "seebeck_coefficient_by_axis_microvolt_per_K": {"best conducting": {"300 K": [417, 229, 105, 35], "600 K": [547, 353, 184, 66], "900 K": [610, 425, 240, 91]}, "second": {"300 K": [435, 247, 119, 37], "600 K": [570, 376, 201, 70], "900 K": [531, 442, 255, 96]}, "third": {"300 K": [419, 231, 110, 35], "600 K": [554, 359, 190, 62], "900 K": [620, 430, 243, 85]}}, "conductivity_over_relaxation_time_1e18_per_ohm_m_s": {"300 K": [0.067, 0.66, 6.3, 49], "600 K": [0.062, 0.62, 5.9, 46], "900 K": [0.061, 0.56, 5.4, 43]}, "conductivity_over_relaxation_time_by_axis_1e18_per_ohm_m_s": {"best conducting": {"300 K": [0.12, 1.2, 11, 75], "600 K": [0.11, 1.1, 9.8, 72], "900 K": [0.098, 0.93, 8.9, 68]}, "second": {"300 K": [0.059, 0.6, 6.4, 56], "600 K": [0.062, 0.62, 6.3, 53], "900 K": [0.067, 0.6, 5.9, 50]}, "third": {"300 K": [0.02, 0.2, 1.8, 14], "600 K": [0.018, 0.18, 1.7, 13], "900 K": [0.017, 0.16, 1.6, 12]}}, "undoped_seebeck_coefficient_microvolt_per_K": {"600 K": 136, "900 K": 128}, "undoped_seebeck_coefficient_with_scattering_by_density_of_states_microvolt_per_K": {"600 K": 631, "900 K": 386}, "undoped_seebeck_coefficient_by_axis_microvolt_per_K": {"best conducting": {"600 K": -372, "900 K": -223}, "second": {"600 K": 754, "900 K": 576}, "third": {"600 K": 939, "900 K": 683}}, "undoped_conductivity_over_relaxation_time_1e18_per_ohm_m_s": {"600 K": 0.0004, "900 K": 0.02}, "undoped_conductivity_over_relaxation_time_by_axis_1e18_per_ohm_m_s": {"best conducting": {"600 K": 0.00067, "900 K": 0.035}, "second": {"600 K": 0.00046, "900 K": 0.023}, "third": {"600 K": 7e-05, "900 K": 0.0037}}, "undoped_carriers_of_each_sign_per_cm3": {"600 K": 3700000000000000.0, "900 K": 2.1e+17}, "fermi_level_below_the_valence_band_top_eV": {"300 K": [-0.06, 0.01, 0.12, 0.35], "600 K": [-0.18, -0.06, 0.09, 0.34], "900 K": [-0.34, -0.16, 0.03, 0.32]}, "conductivity_mass_in_electron_masses": {"300 K": [0.42, 0.43, 0.45, 0.58], "600 K": [0.45, 0.46, 0.47, 0.61], "900 K": [0.5, 0.5, 0.52, 0.65]}, "seebeck_mass_in_electron_masses": {"300 K": [0.57, 0.6, 0.87, 1.2], "600 K": [0.81, 0.83, 0.95, 1.1], "900 K": [0.95, 0.96, 1.0, 1.1]}, "highest_power_factor_over_relaxation_time_1e10_W_per_m_K2_s": {"300 K": 8.7, "600 K": 27, "900 K": 44}, "doping_at_that_power_factor_per_cm3": {"300 K": 2e+20, "600 K": 3e+20, "900 K": 4e+20}, "seebeck_coefficient_at_that_power_factor_microvolt_per_K": {"300 K": 77, "600 K": 119, "900 K": 144}, "with_a_coefficient_of_at_least_100_microvolt_per_K": {"highest_power_factor_over_relaxation_time_1e10_W_per_m_K2_s": {"300 K": 8.2}, "doping_at_that_power_factor_per_cm3": {"300 K": 1e+20}, "seebeck_coefficient_at_that_power_factor_microvolt_per_K": {"300 K": 100}}, "gap_of_these_bands_eV": 1.03}, "structure": {"cell": {"a": 13.566, "b": 4.101, "c": 9.581, "beta": 123.17}, "sites": [["Sr", "4i", 0.1069, 0, 0.3977], ["Bi", "4i", 0.3086, 0, 0.8624], ["O", "4i", 0.3126, 0, 0.6479], ["Se", "2a", 0, 0, 0], ["Se", "4i", 0.3714, 0, 0.2858]], "relaxed_in": "r²SCAN", "starting_structure": "a measured one from the Crystallography Open Database"}, "ground_state": {"method": "r²SCAN", "program": "dft", "energy_above_hull_meV_per_atom": 0, "magnetic_order": "none"}, "notes_on_the_results": {"notes": ["The undoped crystal's own electrons and holes change the coefficient by 10 μV/K or more up to 10¹⁸ per cm³ at 900 K, and the second set's often at heavier doping and lower temperature too. Those values hang on the gap, and on giving electrons and holes the same relaxation time. r²SCAN usually makes a gap too narrow. HSE06 gives these bands a gap of 1.24 eV.", "The bands have a gap of 1.03 eV, against a gap of 1.48 eV without spin–orbit coupling.", "Within 0.3 eV of their top, the valence bands have maxima at the zone-boundary point k = (1, 0, 0) (one valley) and at a point near k = (0, 0.23, 0.5) (2 valleys, 0.10 eV lower). Here k is in the reciprocal axes of the conventional cell. Valleys with a barrier of under 15 meV between them count as one. Where two bands cross, the interpolation can make the crossing look like a valley.", "The sums count the calculated bands' states within 1.2 eV of the band edges, with BoltzTraP2's limit on the Fermi function's argument (fd._FD_XMAX) set to 60. For the second set, our script finds the mean squared velocity at each energy in bins of 0.005 meV, on up to eight randomly shifted k-meshes.", "BoltzTraP2 interpolated the bands from 4,668 k-points that symmetry leaves distinct, and misses further points near the edges by about 1 meV. The crystal's lattice planes lie up to 8.0 Å apart, so each k-point near a band edge was put on a line of 16 across the zone, at right angles to those planes. As a check, the sums were repeated with lines of half as many, and with a Fourier series that is smoother from one line to the next, each time with other random shifts. That changes the given tables of Seebeck coefficients and conductivities by 5% or less, with a coefficient's size taken as at least 86 μV/K and at most 500.", "The undoped values hang on the gap, and the coefficient above all on the assumption that electrons and holes have the same relaxation time. At 600 K they hold only for a perfect crystal, since a real one's defects can outnumber so few carriers. At 300 K so few carriers cross the gap that they aren't given.", "The highest power factor is sought among the dopings of 10¹⁷ to 10²¹ per cm³ that give the coefficient the carriers' own sign, and leave the Fermi level within 0.5 eV of the gap. At 300 K its coefficient is under 100 μV/K in size, so the carriers' own conduction of heat would leave a poor thermoelectric.", "The remaining notes are on the crystal's structure and ground state.", "The crystal's relaxation began in space group P2_1/c with 18 atoms in the primitive cell, and ended within 0.03 Å of the higher symmetry of space group C2/m."]}, "run_times": {"this_property": ["r²SCAN+SOC single point with band energies, 3 runs (9 atoms, 48 k-points): from 16 s (bands at 58 k-points) to 52 s (bands at 258 k-points) on 16 vCPUs (AMD EPYC), summing to 1.8 min.", "r²SCAN+SOC single point with band energies, 17 runs (9 atoms, 48 k-points): from 74 s to 7.2 min (both of those: bands at 245 k-points) on 16 vCPUs (Intel Xeon), summing to 41 min.", "BoltzTraP2, band interpolation and Boltzmann transport (9 atoms, 5 bands, 4,668 irreducible k-points): 2.6 min on 16 vCPUs (AMD EPYC).", "BoltzTraP2, band interpolation and Boltzmann transport, 2 runs (9 atoms, 5 bands): 39 s (2,340 irreducible k-points) and 2.5 min (4,668 irreducible k-points) on 4 vCPUs.", "BoltzTraP2, band interpolation and search for valleys (9 atoms, 5 bands, 504 irreducible k-points): 3 s on 4 vCPUs (Intel Xeon).", "Together these used 12 vCPU-hours."]}}